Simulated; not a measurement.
{"formula": "GdCuOSe", "space_group": "P4/nmm", "property": "altermagnetism and spin splitting", "method": {"name": "r²SCAN", "program": "dft", "known_error": "Its classing of a given order agreed with a second analysis for all 137 antiferromagnets in our tests, so it is as sure as the calculated order and structure."}, "notes": ["In the calculated order, spins are opposed in all of the Gd–Gd pairs at 3.60 Å and in none at 3.91 Å. The real crystal's pattern can be another.", "The remaining notes are on the crystal's structure and ground state.", "The gap in r²SCAN is typically 20 to 30% too narrow, by our tests.", "r²SCAN can choose the wrong magnetic order, or give one to a crystal that really has none."], "values": {"is_altermagnet": false, "largest_spin_moment_within_a_sphere_μB": 6.84}, "structure": {"origin_choice": 2, "cell": {"a": 3.909, "c": 8.742}, "sites": [["Gd", "2c", 0.25, 0.25, 0.3677], ["Cu", "2a", 0.75, 0.25, 0], ["O", "2b", 0.75, 0.25, 0.5], ["Se", "2c", 0.25, 0.25, 0.8215]], "relaxed_in": "r²SCAN", "starting_structure": "a calculated one from the Materials Project"}, "ground_state": {"method": "r²SCAN", "program": "dft", "energy_above_hull_meV_per_atom": 0, "magnetic_order": "antiferromagnetic"}, "notes_on_the_results": {"notes": ["It isn't an altermagnet, since an inversion takes one spin's atoms to the other's, which makes the two spins' bands the same at every k-point. None of the orders that were searched is one."]}}